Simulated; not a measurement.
{"formula": "NiCrF6", "space_group": "R-3", "property": "refractive index and optical absorption", "method": {"name": "r²SCAN+U by independent particles, moved to HSE06's gap, without excitons, local fields, phonons or spin–orbit coupling", "program": "dft", "known_error": "We have no test on magnets, and in our tests on 54 other crystals with direct gaps over 1.2 eV, it missed the refractive index measured below the gap by 3% on average."}, "notes": ["The onsets share the error of HSE06's gap. In our tests on 44 magnetic insulators of 3d metals, HSE06 missed the measured gap, mostly an edge of absorption, by 0.7 eV on average, and was usually too wide.", "Coordinates of k are in the reciprocal axes of the conventional cell.", "The remaining notes are on the crystal's structure and ground state.", "In our tests on five chlorides and bromides, the gap in r²SCAN with a U was up to 1.5 eV too narrow. We have tested no fluoride, whose gap may be several eV too narrow.", "r²SCAN+U can choose the wrong magnetic order, or give one to a crystal that really has none."], "caution": "Some of these results are doubtful; see the notes after them.", "values": {"refractive_index_at_long_wavelengths": 1.73, "electronic_permittivity": 3.0, "refractive_index_at_589_nm": 1.82, "refractive_index_at_589_nm_by_polarisation": {"across c": 1.81, "along c": 1.83}, "birefringence_at_long_wavelengths": 0.012, "birefringence_at_589_nm": 0.013, "abbe_number": null, "onset_of_direct_absorption_at_1_per_μm_eV": 2.62, "onset_above_band_gap_eV": 0.11, "onset_of_direct_absorption_at_10_per_μm_eV": 3.08, "direct_absorption_at_589_nm_per_μm": 0, "efficiency_of_an_ideal_solar_cell_0.5_μm_thick_by_direct_absorption_percent": 8.6}, "structure": {"cell": {"a": 4.943, "c": 13.256}, "sites": [["Ni", "3a", 0, 0, 0], ["Cr", "3b", 0, 0, 0.5], ["F", "18f", 0.0176, 0.3814, 0.2466]], "relaxed_in": "r²SCAN+U (U = 2.4 eV on Ni and 1 eV on Cr)", "starting_structure": "a calculated one from the Materials Project"}, "ground_state": {"method": "r²SCAN+U", "program": "dft", "energy_above_hull_meV_per_atom": 0, "magnetic_order": "ferrimagnetic"}, "notes_on_the_results": {"notes": ["Every transition is moved up by 1.50 eV, which makes the least direct gap 2.62 eV, as in HSE06. The band gap in HSE06 is 2.51 eV, and without phonons nothing is absorbed between the two.", "The transition across r²SCAN+U's least direct gap, at a point near k = (0.13, 0.05, 0.3), is forbidden or nearly so: its Kane energy 2|p|²/m is under 0.01 eV. No transition at that point up to 3.0 eV higher has a mean Kane energy of 1 eV.", "The polarisations' onsets lie close together: their spread, from where one reaches 1 per μm to where all do, is 0.01 eV.", "Up to 10 eV, the mean ε₂, smoothed, has 6 peaks, of which the lowest in energy and the most prominent are 2.1 at 3.2 eV, 2.0 at 4.7 eV, 3.6 at 7.5 eV and 3.9 at 9.3 eV.", "The mean index rises by 0.1518 from 656 to 486 nm, for an Abbe number of 5.4, which doesn't count, since the crystal absorbs at or near those wavelengths.", "Sunlight (AM1.5G) offers 6.1 mA/cm² above the band gap of 2.51 eV, of which a film 500 nm thick on a mirror, with no reflection at its front, absorbs 4.2 by direct transitions. With only the radiative loss of a perfect absorber with that gap, a film's efficiency would be 8.6%. That is as uncertain as the absorption near the edge.", "The shift exceeds the gap that it corrects, so the strength of the absorption near the edge is uncertain. Where that absorption is strong, the index is uncertain too, even at long wavelengths. In a magnet one shift for all transitions is crude, and those within an ion's own shell, which colour many such crystals, are missing."]}, "run_times": {"this_property": ["HSE06 single point with band energies (8 atoms, 98 k-points, bands at 6 k-points, spin-polarised): 29 s on 16 vCPUs (AMD EPYC).", "r²SCAN+U single point with independent-particle optics, 2 runs (8 atoms, 432 k-points, spin-polarised): 41 s (1 k-point for the optics, 21 empty bands) and 4.7 min (33 empty bands) on 4 vCPUs (AMD EPYC).", "Together these used 29 vCPU-minutes."]}}